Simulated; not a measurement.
{"formula": "CuAl3P2Se2", "space_group": "P-4m2", "property": "point defect", "of": {"defect": "P vacancy"}, "method": {"name": "HSE06 supercell at one k-point, with the atoms held where r²SCAN left them after a search in PBEsol, and corrected for its size", "program": "VASP 6.6.1, with our DFT code for the band gap and the permittivities, and pydefect 0.10.1 for the correction", "known_error": "Seven anion vacancies' levels were 0.5 eV from measured ones on average."}, "notes": ["Charges from +3 to −3 were calculated, in a supercell of 64 atoms whose images lie 11.0 Å apart. There, at one mean-value k-point, away from Γ, VASP relaxed 19 defect structures with PBEsol, and then, with r²SCAN, the best at each charge that the defect held. A relaxation stops, often at its first step in the second functional, once it is predicted to gain under 4 meV more in the first or 8 meV in the second, and that gain is counted. One that runs out of steps may have up to 50 meV left. The size correction (after Kumagai and Oba) uses a static permittivity of 9.1 to 9.2 by axis.", "The remaining notes are on the crystal's structure and ground state.", "r²SCAN puts Cu's and Ag's filled d levels too high, so such a compound's gap is typically 0.6 to 1.1 eV too narrow, and can close."], "caution": "Some of these results are doubtful; see the notes after them.", "values": {"host_band_gap_eV": 1.91, "stable_charges": [1, -1], "further_charges_may_be_stable": true, "transition_levels": [{"charges": "+1/-1", "above_valence_band_eV": 0.89, "below_conduction_band_eV": 1.01}]}, "structure": {"cell": {"a": 3.891, "c": 11.126}, "sites": [["Cu", "1a", 0, 0, 0], ["Al", "1d", 0, 0, 0.5], ["Al", "2f", 0.5, 0.5, 0.2558], ["P", "2g", 0, 0.5, 0.3773], ["Se", "2g", 0, 0.5, 0.8731]], "relaxed_in": "r²SCAN", "starting_structure": "a calculated one, made by putting other elements into a structure from the Materials Project or the Crystallography Open Database and relaxing it with the learned potential PET-OMat"}, "ground_state": {"method": "r²SCAN", "program": "our DFT code", "energy_above_hull_meV_per_atom": 6, "magnetic_order": "none"}, "notes_on_the_results": {"notes": ["VASP then ran HSE06 on five of the defect's structures and on the perfect cell, with the atoms held. Those are the states that were stable in r²SCAN or might become so, and the hybrid hasn't tested any other charge. The valence-band top is the perfect cell's highest level, moved by r²SCAN's step from its k-point to the true top, and the gap of 1.9 eV is HSE06's by our DFT code.", "As the Fermi level rises through the gap, the defect's charge goes from +1 to −1. (+1/−1) lies 0.89 eV above the valence-band top and 1.01 eV below the conduction-band bottom. It takes more than one electron at once (negative U), and there the charge 0 lies 0.13 eV higher.", "Counting from the valence-band top, the study from r²SCAN's energies, in the same gap, has (+1/−1) at 1.01 eV.", "At a charge of +1, its 4 nearest Al (at first 2.37 Å away) move about 0.05 Å inwards. At a charge of −1, its 4 nearest Al (at first 2.37 Å away) move about 0.3 Å inwards.", "The study in r²SCAN has these doubts, which the hybrid hasn't tested. With the Fermi level at the valence-band top, Se on P's site and a distant vacancy of Se together cost 1.4 eV less, so there this vacancy may turn into such a pair."]}, "run_times": {"this_property": ["Our DFT code, r²SCAN single point (8 atoms, 50 k-points): 7 s on 4 vCPUs (AMD EPYC).", "Our DFT code, HSE06 single point with band energies (8 atoms, 147 k-points, bands at 3 k-points): 71 s on 16 vCPUs (AMD EPYC).", "Our DFT code, r²SCAN single point with band energies (8 atoms, 128 k-points, bands at 4 k-points): 8 s on 4 vCPUs (AMD EPYC).", "Our DFT code, r²SCAN DFPT Γ-point phonons, permittivity and Born charges with their ground state (8 atoms, 128 k-points, further k-points of its own for the field's response): 35 s on 16 vCPUs (AMD EPYC).", "pydefect, finite-size charge corrections, 24 runs: 2 to 3 s each on 4 vCPUs (AMD EPYC), summing to 59 s.", "Its runs, timed or not, include those on the perfect crystal, and the semilocal search for the defect's structures."]}}